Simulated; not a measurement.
{"material": "amorphous SiO₂/largely crystalline HfO₂ with an oxide layer of 50% Ca and 50% Nb, at 3.6×10¹⁴ cations/cm²", "family": "thinner and thicker dipole layers between amorphous silica and largely crystalline hafnia", "design": {"dopant": "Ca", "codopant": "Nb", "share": 50, "cations": 4}, "added_cations_1e14_per_cm2": {"Ca": 1.81, "Nb": 1.81}, "method": "Learned potentials made this structure. NEP89 quenched the two films, and PET-MAD relaxed them, and then, with every mass set to 25 u, melted the middle of the stack at 5000 K, held it at 3200 K for 4.5 ps, cooled it to 1400 K in 9 ps and then to 100 K, and relaxed it. r²SCAN at 500 eV (PAW, Γ point, dipole correction) then relaxed it for up to 12 steps, towards 0.12 eV/Å. Atoms tagged 0 stayed where the potentials put them, and those tagged 2 moved as one body. The undoped stacks' and crystalline oxides' values were calculated beforehand in the DFT code, with the same PAW files. A threshold shift is the vacuum step of a blank, which is the same stack with a layer of HfO₂, less this stack's. The blank's layer has as many cations as this one. What HSE06 adds to the blank is taken from a blank with eight. No cell was tested for whether bonds still join the silica to the hafnia.", "check_against_measurements": "At this dose the method failed its check. With La, Al and Y, mean shifts from the blank were 0.165 V off, where predicting no shift gives 0.166, though the three came out in the measured order. From the stack with no layer, which wasn't the check's zero, they were 0.05 V off. The measured values were interpolated or scaled from other doses, and the other elements and quantities are unchecked at this one. No measured shift was compared for Ca. No measured shift was compared for Nb.", "limits": "There is no silicon channel, gate metal or fixed charge, and the layer was put at the interface by hand. The potentials have no explicit long-range electrostatics. PET-MAD's energies favour large dipoles more than r²SCAN's do, so it probably exaggerates differences between layers. The slab's free faces can set its gap. The melt's height is fixed by an assumed volume for each oxide, which the added thickness mostly repeats.", "note": "This is one small glass. Its step scatters from glass to glass by 0.6 to 1.2 V, depending on the layer, so only the mean of many is a prediction. A state's shares are as the DFT code divides it among the atoms, and another division would give other shares.", "zero_of_the_shifts": "The blank only adds HfO₂ to HfO₂, which should shift nothing, yet its vacuum step lies 0.21 ± 0.05 V from that of the stack with no layer, for an unknown cause. So the zero of these shifts is unsure by about that much, and those from the blank were mostly more negative than the measured ones.", "threshold_shift_of_all_cells_V": {"mean": -0.224, "standard_error": 0.067, "cells": 128, "mean_from_the_stack_with_no_layer": -0.011}, "r2SCAN": {"vacuum_step_hafnia_less_silica_eV": -1.075, "slab_gap_eV": 3.475, "highest_filled_state_shares": {"O": 0.95, "Si": 0.04, "Hf": 0.0, "Nb": 0.0, "Ca": 0.01}, "lowest_empty_state_shares": {"O": 0.34, "Si": 0.0, "Hf": 0.12, "Nb": 0.53, "Ca": 0.0}, "threshold_shift_V": -0.197, "largest_force_left_eV_per_angstrom": 0.126, "dopants": {"Ca": {"effective_coordination_number": 5.66, "oxygen_bond_angstrom": 2.348, "share_of_its_oxygens_on_Si": 0.5, "share_of_its_oxygens_on_Hf": 0.6}, "Nb": {"effective_coordination_number": 4.45, "oxygen_bond_angstrom": 1.917, "share_of_its_oxygens_on_Si": 0.18, "share_of_its_oxygens_on_Hf": 0.91}}, "Si_O_Si_bridges": 43, "oxygens_on_one_Si": 10, "O_O_bonds": 0}, "structure_from_the_learned_potentials": {"cell_angstrom": [10.5, 10.5, 28.0], "elements": "O Si O O O Si Si Si Si O O Si O O O O Si O O O O O O Si O Si O O O O O Si O O O O Si O O Si O O Si O Si Si O O O Si Si Si Si O Si Si O Si O O O Si Si O O O O O O O O O O Hf O O O Hf Hf Hf O O O Hf O O O O Hf Hf Hf Hf O Hf Hf O O O O O Hf Hf O O O Hf Hf Hf O O O O O O O Hf O O O O O O O Hf O O Hf Hf Hf O O Hf O O O O Hf O O O O O O Hf Nb O Ca O O Ca O O O O Nb", "tags": "10011101111111000001100011010111011110101011100001010001110100000111000122221112212121111111212211222121222122221112111221121212211122112211221211111111111", "positions_angstrom": [[5.947, 1.27, 10.183], [4.524, 10.298, 5.86], [1.972, 4.996, 6.406], [3.555, 0.163, 9.88], [1.452, 4.401, 10.346], [2.512, 3.147, 15.198], [3.104, 3.962, 6.976], [1.488, 7.955, 11.853], [7.459, 1.06, 10.828], [3.086, 7.959, 11.586], [0.864, 8.885, 13.014], [4.68, 2.298, 13.31], [6.518, 3.629, 17.029], [7.02, 4.882, 10.784], [4.598, 0.019, 7.498], [3.506, 0.895, 5.197], [0.924, 6.164, 6.871], [7.426, 4.479, 6.253], [9.435, 8.549, 8.57], [1.195, 6.37, 12.129], [7.822, 8.342, 10.705], [1.912, 10.171, 6.802], [0.801, 6.593, 8.44], [9.848, 1.529, 6.204], [6.486, 0.073, 16.883], [6.5, 7.822, 10.067], [3.828, 8.836, 5.636], [0.296, 0.087, 16.84], [4.62, 3.964, 6.309], [2.314, 7.573, 14.913], [3.793, 5.42, 10.841], [10.343, 7.475, 9.414], [3.237, 8.404, 8.154], [7.943, 2.575, 11.266], [5.631, 7.244, 11.417], [7.735, 4.641, 13.203], [4.377, 1.361, 10.63], [7.57, 10.186, 7.453], [9.819, 6.228, 10.36], [2.565, 8.672, 6.68], [9.61, 3.441, 14.63], [9.697, 3.078, 6.611], [7.111, 3.782, 11.944], [7.477, 0.251, 12.194], [4.103, 6.677, 11.785], [2.15, 1.126, 6.08], [9.974, 0.565, 7.517], [9.91, 5.659, 6.487], [6.497, 2.114, 6.84], [3.048, 4.258, 10.001], [7.138, 0.727, 6.27], [9.328, 4.601, 13.597], [8.919, 4.444, 6.959], [8.658, 4.427, 8.577], [4.135, 9.626, 8.783], [7.242, 5.072, 9.207], [5.439, 8.858, 9.4], [0.39, 5.288, 11.196], [6.092, 4.233, 8.455], [4.268, 1.153, 12.242], [2.488, 2.455, 6.976], [8.942, 10.105, 8.335], [6.124, 3.7, 6.912], [1.508, 7.546, 6.197], [8.492, 1.073, 5.425], [6.872, 6.639, 8.982], [8.555, 0.389, 9.76], [0.653, 8.412, 10.503], [3.309, 4.565, 8.441], [6.03, 0.002, 5.324], [0.724, 1.404, 5.347], [3.647, 2.782, 10.304], [3.616, 2.643, 20.985], [5.366, 3.76, 21.267], [0.12, 5.17, 20.785], [5.36, 5.13, 22.736], [2.296, 1.41, 18.692], [6.992, 4.793, 18.638], [5.742, 7.964, 17.435], [7.119, 1.176, 22.376], [7.117, 10.42, 20.794], [8.742, 3.812, 19.238], [1.865, 10.38, 22.748], [6.21, 7.426, 13.598], [7.114, 7.894, 20.977], [5.438, 9.27, 19.108], [3.402, 3.096, 13.837], [0.042, 2.791, 17.546], [0.731, 9.695, 14.968], [3.548, 3.052, 18.445], [9.477, 7.689, 17.675], [0.871, 6.27, 15.398], [3.605, 5.17, 20.785], [10.492, 4.511, 18.543], [8.87, 3.758, 21.269], [8.863, 5.133, 22.736], [9.138, 9.04, 19.154], [5.252, 3.796, 19.219], [8.872, 10.381, 22.746], [5.367, 10.381, 22.749], [5.364, 9.011, 21.276], [3.574, 10.274, 18.655], [3.613, 10.419, 20.792], [8.628, 5.977, 18.042], [0.119, 2.643, 20.987], [3.61, 6.422, 22.37], [1.867, 3.761, 21.273], [0.36, 0.648, 18.723], [0.118, 10.421, 20.788], [0.113, 7.895, 20.98], [5.37, 2.323, 22.796], [1.859, 7.574, 22.8], [8.844, 1.065, 18.624], [3.938, 8.993, 16.982], [4.782, 1.399, 18.052], [3.618, 1.174, 22.376], [9.791, 5.987, 14.263], [7.842, 1.793, 15.803], [5.776, 6.332, 18.358], [1.869, 2.323, 22.803], [5.364, 7.571, 22.798], [10.348, 8.126, 15.902], [5.477, 7.383, 15.537], [7.112, 6.424, 22.365], [3.58, 3.123, 16.463], [7.109, 5.169, 20.781], [7.49, 10.224, 18.633], [8.865, 9.011, 21.272], [0.119, 1.172, 22.376], [1.769, 9.451, 19.075], [4.358, 6.379, 13.329], [9.947, 1.923, 15.784], [7.121, 2.644, 20.982], [8.86, 7.573, 22.797], [0.536, 6.132, 17.392], [1.872, 4.003, 19.135], [1.862, 9.011, 21.273], [3.612, 7.894, 20.986], [1.404, 1.991, 15.196], [2.742, 10.17, 14.897], [1.863, 5.131, 22.747], [8.868, 2.324, 22.803], [7.863, 8.331, 13.788], [0.112, 6.425, 22.37], [6.083, 1.937, 16.42], [1.817, 4.6, 15.273], [9.127, 9.238, 12.121], [5.685, 3.295, 12.522], [7.659, 8.47, 17.291], [7.314, 10.461, 14.366], [10.088, 4.32, 12.183], [9.74, 0.3, 14.404], [5.42, 1.628, 14.622], [5.139, 9.115, 13.744], [3.793, 8.685, 15.032]]}, "structure_after_r2SCAN": {"cell_angstrom": [10.5, 10.5, 28.0], "elements": "O Si O O O Si Si Si Si O O Si O O O O Si O O O O O O Si O Si O O O O O Si O O O O Si O O Si O O Si O Si Si O O O Si Si Si Si O Si Si O Si O O O Si Si O O O O O O O O O O Hf O O O Hf Hf Hf O O O Hf O O O O Hf Hf Hf Hf O Hf Hf O O O O O Hf Hf O O O Hf Hf Hf O O O O O O O Hf O O O O O O O Hf O O Hf Hf Hf O O Hf O O O O Hf O O O O O O Hf Nb O Ca O O Ca O O O O Nb", "tags": "10011101111111000001100011010111011110101011100001010001110100000111000122221112212121111111212211222121222122221112111221121212211122112211221211111111111", "positions_angstrom": [[6.018, 1.225, 10.212], [4.524, 10.298, 5.86], [1.972, 4.996, 6.406], [3.571, 0.182, 9.861], [1.503, 4.362, 10.32], [2.634, 2.829, 15.207], [3.104, 3.962, 6.976], [1.573, 7.922, 11.751], [7.53, 1.006, 10.86], [3.149, 7.956, 11.373], [1.027, 8.814, 12.947], [4.856, 2.058, 13.358], [6.627, 3.162, 17.013], [7.001, 4.79, 10.793], [4.598, 0.019, 7.498], [3.506, 0.895, 5.197], [0.924, 6.164, 6.871], [7.426, 4.479, 6.253], [9.435, 8.549, 8.57], [1.276, 6.345, 12.046], [7.854, 8.366, 10.693], [1.912, 10.171, 6.802], [0.801, 6.593, 8.44], [9.848, 1.529, 6.204], [6.749, -0.34, 16.945], [6.532, 7.823, 10.079], [3.828, 8.836, 5.636], [0.62, -0.239, 16.784], [4.62, 3.964, 6.309], [2.265, 7.336, 14.942], [3.844, 5.372, 10.91], [10.33, 7.465, 9.404], [3.237, 8.404, 8.154], [8.049, 2.523, 11.25], [5.71, 7.147, 11.426], [7.809, 4.606, 13.174], [4.44, 1.332, 10.634], [7.57, 10.186, 7.453], [9.837, 6.208, 10.352], [2.565, 8.672, 6.68], [9.575, 2.905, 14.249], [9.697, 3.078, 6.611], [7.182, 3.687, 11.94], [7.596, 0.207, 12.229], [4.137, 6.712, 11.747], [2.15, 1.126, 6.08], [9.974, 0.565, 7.517], [9.91, 5.659, 6.487], [6.497, 2.114, 6.84], [3.106, 4.237, 10.012], [7.138, 0.727, 6.27], [9.402, 4.315, 13.572], [8.919, 4.444, 6.959], [8.658, 4.427, 8.577], [4.135, 9.626, 8.783], [7.245, 5.048, 9.224], [5.426, 8.83, 9.428], [0.438, 5.263, 11.153], [6.092, 4.233, 8.455], [4.349, 1.023, 12.226], [2.488, 2.455, 6.976], [8.942, 10.105, 8.335], [6.124, 3.7, 6.912], [1.508, 7.546, 6.197], [8.492, 1.073, 5.425], [6.908, 6.619, 9.016], [8.599, 0.366, 9.762], [0.668, 8.404, 10.46], [3.309, 4.565, 8.441], [6.03, 0.002, 5.324], [0.724, 1.404, 5.347], [3.741, 2.776, 10.327], [3.788, 1.982, 21.004], [5.538, 3.099, 21.286], [0.292, 4.509, 20.804], [5.532, 4.47, 22.755], [2.413, 0.782, 18.792], [7.152, 4.209, 18.678], [5.879, 7.352, 17.397], [7.291, 0.516, 22.395], [7.289, 9.759, 20.813], [8.914, 3.216, 19.249], [2.037, 9.72, 22.767], [6.497, 7.057, 13.552], [7.286, 7.233, 20.996], [5.592, 8.68, 19.093], [3.641, 2.896, 13.938], [0.05, 2.749, 17.142], [0.94, 9.264, 15.013], [3.654, 2.461, 18.498], [9.599, 7.149, 17.692], [1.002, 5.917, 15.503], [3.777, 4.51, 20.804], [10.612, 4.059, 18.54], [9.042, 3.098, 21.288], [9.035, 4.473, 22.756], [9.376, 8.482, 19.159], [5.44, 3.13, 19.241], [9.044, 9.72, 22.765], [5.539, 9.721, 22.768], [5.536, 8.351, 21.296], [3.764, 9.664, 18.624], [3.786, 9.758, 20.812], [8.788, 5.421, 18.117], [0.291, 1.983, 21.006], [3.782, 5.761, 22.389], [2.039, 3.1, 21.292], [0.58, -0.126, 18.759], [0.29, 9.76, 20.808], [0.285, 7.234, 20.999], [5.542, 1.663, 22.815], [2.031, 6.913, 22.819], [9.117, 0.459, 18.629], [4.124, 8.416, 16.911], [4.823, 0.816, 17.939], [3.79, 0.514, 22.395], [9.871, 5.532, 14.495], [8.012, 1.378, 15.79], [5.923, 5.733, 18.343], [2.041, 1.663, 22.822], [5.537, 6.91, 22.817], [10.41, 7.759, 15.965], [5.781, 6.842, 15.46], [7.284, 5.763, 22.384], [3.556, 2.742, 16.562], [7.281, 4.509, 20.8], [7.687, 9.678, 18.65], [9.037, 8.351, 21.292], [0.291, 0.512, 22.396], [1.959, 8.767, 19.044], [4.251, 6.586, 13.349], [10.107, 1.581, 15.596], [7.293, 1.984, 21.002], [9.032, 6.913, 22.816], [0.722, 5.761, 17.495], [1.955, 3.36, 19.151], [2.035, 8.351, 21.292], [3.784, 7.234, 21.005], [1.561, 1.658, 15.022], [3.031, 9.728, 14.832], [2.035, 4.471, 22.766], [9.04, 1.664, 22.822], [8.094, 8.006, 13.655], [0.285, 5.765, 22.389], [6.267, 1.474, 16.416], [1.95, 4.287, 15.216], [9.295, 9.229, 12.09], [5.833, 3.113, 12.601], [7.765, 7.941, 17.368], [7.48, 10.088, 14.36], [10.153, 4.292, 12.136], [9.886, -0.169, 14.415], [5.584, 1.284, 14.612], [5.492, 8.802, 13.865], [3.995, 8.204, 14.904]]}, "run_times": ["melt and quench of 2 cells with the learned potential PET-MAD, 64 runs (155 atoms): 2,238 to 5,243 s each on 4 vCPUs (AMD EPYC, Intel Xeon).", "r²SCAN relaxation, 128 runs (155 atoms): 98 to 640 s each on 16 vCPUs (AMD EPYC, Intel Xeon).", "HSE06 single point, 4 runs (155 atoms): 400 to 647 s each on 16 vCPUs (AMD EPYC)."]}